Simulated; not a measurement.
{"material": "amorphous Ta₆₆Nb₂₃Ti₁₁ oxide", "family": "optical oxide films and glasses", "design": {"base": "Ta", "second": "Nb", "second_percent": 23, "third": "Ti", "third_percent": 11, "fourth": null, "fourth_percent": 0}, "nominal_atomic_percent": {"Nb": 6.68, "O": 70.97, "Ta": 19.16, "Ti": 3.19}, "method": "The learned potential PET-MAD-S 1.6 cooled 6 melts of about 100 atoms (starting temperature 3800 to 4300 K) at 84 to 95 K/ps, with its pressure corrected to DFT's, to 45% of their starting temperature, and then to 300 K in a few ps. r²SCAN+rVV10 then relaxed each glass's atoms and volume at 0 K. Springs kept the hot anions from pairing. So fast a quench leaves more disorder than a real glass has, and the composition may really crystallise or unmix. VASP then calculated the cells in r²SCAN+rVV10 at one k-point, without spin. A cell counts as relaxed if no force is over 0.15 eV/Å. A learned potential proposes how the ions follow a strain or a field, and directions in which it slides are pinned. That can leave one cell's modulus a fifth too high. The moduli are Voigt's averages, an upper bound. Neighbours are counted within 1.32 times the cation's usual distance to its three nearest anions, and their means are over the cations. The mean bond length averages each kind of bond's median. The formation energy is from the elements' crystals and molecules, whose runs had their own cutoff and k-meshes, with no correction. The electrons' responses are plain r²SCAN's. The spectrum is of independent electrons on a finer mesh, with the empty bands raised by HSE06's shift. Tauc's line is fitted where α is 30,000 to 200,000 per cm, and no gap is given where it ends well below the cells' lowest transitions. The index is at 633 nm, from ε∞ in a finite field, with that spectrum's dispersion.", "check_against_measurements": {"summary": "Against measurements on dense films and bulk glasses of oxides and oxynitrides, this method's mean error, and its root-mean-square error in a change, were: density 1% low and 5% (45 cases); Young's modulus 18% low and 21% (29 cases); index 1% high and 3% (34 cases); dielectric constant κ 3% low and 37% (76 cases); Tauc gap 13% low and 23% (31 cases, and 1 with no value). Over amorphous materials of all sorts, they were 1% high and 2% for 50 bond lengths, and 1% high and 13% for 53 coordination numbers. No formation energy or thermal conductivity was compared.", "properties": {"density": {"bar": "met", "least_change_taken_as_resolved": "12%"}, "Young's modulus": {"bar": "missed, with an error in a change of 21% (23% among films), against a bar of 11% and 64% for predicting no change", "least_change_taken_as_resolved": "26%"}, "refractive index": {"bar": "missed, with an error in a change of 4.1% among films, against a bar of 3.5% and 19% for predicting no change", "least_change_taken_as_resolved": "7%"}, "dielectric constant κ": {"bar": "missed, with an error in a change of 37% (45% among films), against a bar of 15% and 90% for predicting no change", "least_change_taken_as_resolved": "57%"}, "Tauc gap": {"bar": "missed, with an error in a change of 23%, against a bar of 9% and 39% for predicting no change", "least_change_taken_as_resolved": "26%"}, "mean bond length": {"bar": "missed, with an error in a change of 2.7% among films, against a bar of 2% and 22% for predicting no change", "least_change_taken_as_resolved": "4%"}, "mean coordination number": {"bar": "missed, with an error in a change of 13% (15% among films), against a bar of 10% and 69% for predicting no change", "least_change_taken_as_resolved": "17%"}}}, "density_g_per_cm3": {"mean": 6.545, "standard_error": 0.088, "cells": 6}, "youngs_modulus_gpa": {"mean": 98.108, "standard_error": 4.259, "cells": 6}, "refractive_index": {"mean": 2.162, "standard_error": 0.016, "cells": 4}, "static_dielectric_constant": {"mean": 20.694, "standard_error": 0.482, "cells": 4}, "tauc_gap_ev": {"mean": 4.399, "standard_error": 0.07, "cells": 4}, "mean_coordination": {"mean": 5.686, "standard_error": 0.087, "cells": 6}, "mean_bond_length_angstrom": {"mean": 1.956, "standard_error": 0.007, "cells": 6}, "formation_energy_ev_per_atom": {"mean": -3.016, "standard_error": 0.003, "cells": 6}, "reuss_lower_bound_on_youngs_modulus_gpa": 90.062, "neighbours": {"Nb": {"O": {"number": 5.625, "median_distance_angstrom": 1.946}}, "O": {"Nb": {"number": 0.526, "median_distance_angstrom": 1.946}, "Ta": {"number": 1.577, "median_distance_angstrom": 1.967}, "Ti": {"number": 0.222, "median_distance_angstrom": 1.898}}, "Ta": {"O": {"number": 5.819, "median_distance_angstrom": 1.967}}, "Ti": {"O": {"number": 5.0, "median_distance_angstrom": 1.898}}}, "spectrum": {"note": "Near and below the gap it includes the defect states that so fast a quench leaves.", "photon_energy_ev": [3.4, 3.9, 4.4, 4.9, 5.4, 5.9, 6.4, 6.9, 7.4], "epsilon_2": [0.0, 0.0, 0.029, 0.848, 3.018, 5.112, 6.02, 6.018, 5.486]}, "notes_on_the_results": {"remarks": ["HSE06's highest filled and lowest empty levels at Γ, which may be a defect's, lie 4.35, 4.42, 4.69, 4.32 eV apart in the cells. It puts the six levels on each side of the gap 1.09 eV further apart, on average, than r²SCAN does.", "Tauc's line is fitted to the cells' mean r²SCAN spectrum of independent electrons, raised by that much, where α is 30,000 to 200,000 cm⁻¹. α first reaches 10,000 cm⁻¹ at 4.55 eV and 100,000 cm⁻¹ at 5.00 eV.", "The cells' own indices are 2.169, 2.145, 2.130, 2.203, and those cells' mean density is 6.497 g/cm³."]}, "run_times": ["melt and quench on the learned potential PET-MAD-S 1.6 (with VASP's single points, to correct its pressure), 6 runs (100 to 103 atoms): 7,268 to 9,675 s each on 4 vCPUs (AMD EPYC).", "r²SCAN+rVV10 relaxation in VASP, 6 runs (100 to 103 atoms): 613 to 3,112 s each on 16 vCPUs (AMD EPYC, Intel Xeon).", "r²SCAN response to a field in VASP, 4 runs (100 to 103 atoms): 1,430 to 3,523 s each on 16 vCPUs (AMD EPYC, Intel Xeon).", "r²SCAN+rVV10 force constants in VASP, 4 runs (100 to 103 atoms): 705 to 919 s each on 16 vCPUs (AMD EPYC).", "r²SCAN+rVV10 elastic constants in VASP, 6 runs (100 to 103 atoms): 1,039 to 1,982 s each on 16 vCPUs (AMD EPYC, Intel Xeon).", "HSE06 levels in VASP, 4 runs (100 to 103 atoms): 258 to 398 s each on 16 vCPUs (AMD EPYC, Intel Xeon).", "r²SCAN optical spectrum in VASP, 4 runs (100 to 103 atoms): 748 to 1,595 s each on 16 vCPUs (AMD EPYC).", "r²SCAN response to a field in VASP (again, by damped steps, as the Born charges had missed their sum rule) (103 atoms): 4,583 s on 16 vCPUs (AMD EPYC)."]}